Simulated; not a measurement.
{"material": "amorphous TiO₂ on monolayer WSe₂", "family": "amorphous insulators on monolayer channels", "design": {"channel": "WSe2", "host": "Ti", "guest": null, "share": 0.5, "nitrogen": 0}, "what": "one periodic stack of amorphous TiO₂ and monolayer WSe₂, with two interfaces", "formula": "Ti41W12H8O86Se24", "method": "A stack is periodic, with one perfect trigonal prismatic sheet of 12 formula units between the two faces of a film of the insulator. The film was melted and quenched alone by the learned potential PET-MAD, with every mass set to 25 u, and four hydrogens on each face, which extra anions balance (two H₂O in an oxide). Restraints kept it within 21 Å, the anions apart, and each hydrogen on an anion near its face. That potential, with D3's dispersion, laid the sheet on the film and set the stack's height. Then r²SCAN+rVV10 relaxed its atoms for up to about eight steps at Γ, and r²SCAN at one other k-point lined up the sheet and the film's middle by the potentials at their atoms. The insulator's edges are medians over 6 cells of the glass alone, which PET-MAD quenched and r²SCAN relaxed. They are from PBE0 with 1/ε∞ of exact exchange, in one snapshot of PET-MAD's zero-point and 300 K vibrations. The sheet is cut from the 2H crystal, as r²SCAN+rVV10 relaxes that. Its edges are the free sheet's in HSE06, each moved as spin–orbit coupling moves r²SCAN's. The code is our DFT code, but for the crystal, the spin–orbit shifts and the glass's ε∞, which are VASP's.", "check_against_measurements": {"summary": "This method failed its check, against 20 barriers for holes by photoemission on MoS₂ and WS₂ of one or more layers. A change of insulator was 1.31 eV off (root mean square), where 0.5 was allowed and predicting no change gives 1.28. The values were 1.0 eV off, and the worst, one each of TiO₂ and ZnO, 2.5 eV. Three changes of channel on silica were 0.95 eV off, against 0.57. Six conduction edges by internal photoemission were from 0.4 eV too low to 1.4 eV too high. These figures are from before hydrogen was tethered to the anions in the melt. The channel's gap, which the barrier for electrons subtracts, is unchecked, as are the density, the permittivity and the bonds.", "properties": {}}, "caveats": ["The barriers rest on the dipoles of the film's faces, which the potential and the assumed amount of hydrogen set, and the standard errors leave that out. The potential feels no long-range field, and nothing keeps a film unpolarised. So a stack's barriers are for the film's middle, between faces whose own can differ by 2 eV. An insulator that is grown on a sheet may meet it quite differently, and its screening of the sheet's gap isn't included.", "A stack has a gap if r²SCAN gives it over 0.3 eV at its one k-point. The others are averaged in, and the mean is unsound if they are the majority.", "By our own rule, a cell is partly crystallised if its cations' strongest Bragg peak is over half a perfect crystal's. Glassy ones have 0.15 to 0.4 of it, and some lie between.", "The hybrid's gaps of these glasses can miss those of real films by about 2 eV either way. Silica's is 9.9 eV against a measured 8.9 (Afanas'ev and Stesmans, 2000).", "The quick quench leaves defects in some films, such as molecules of water, or silicon with under four anions."], "this_stack": {"electron_barrier_ev": -0.135, "hole_barrier_ev": 3.032, "r2scan_gap_at_one_k_point_ev": 1.334}, "mean_of_all_stacks": {"electron_barrier_ev": -0.404, "hole_barrier_ev": 3.302, "percent_with_a_gap": 100.0}, "partly_crystallised": false, "strongest_bragg_peak_of_the_cations": 0.248, "closest_pair_across_without_hydrogen": {"atoms": "Se–O", "angstrom": 3.08}, "hydrogens_on_no_anion": 0, "oxygens_with_two_or_more_hydrogens": 1, "quench_ps": 13.8, "structure_from_learned_potential": {"lattice_angstrom": [[11.424, 0.0, 0.0], [-5.712, 9.894, 0.0], [0.0, 0.0, 24.168]], "sites_fractional": [["W", 0.1751, 0.6768, 0.0733], ["Se", 0.8418, 0.3427, 0.0031], ["Se", 0.8416, 0.3433, 0.1411], ["W", 0.3417, 0.0096, 0.0728], ["Se", 0.0084, 0.6771, 0.0045], ["Se", 0.0081, 0.6763, 0.1417], ["W", 0.1746, 0.176, 0.0723], ["Se", 0.8421, 0.8435, 0.003], ["Se", 0.8409, 0.8429, 0.1413], ["W", 0.3428, 0.51, 0.0726], ["Se", 0.008, 0.1759, 0.0033], ["Se", 0.008, 0.1758, 0.1411], ["W", 0.5091, 0.843, 0.0729], ["Se", 0.1752, 0.5091, 0.0049], ["Se", 0.1749, 0.5091, 0.1413], ["W", 0.5082, 0.343, 0.0717], ["Se", 0.1751, 0.0091, 0.0038], ["Se", 0.1747, 0.0098, 0.1413], ["W", 0.675, 0.6778, 0.0717], ["Se", 0.3416, 0.3429, 0.0033], ["Se", 0.3418, 0.3425, 0.1407], ["W", 0.841, 0.0092, 0.0722], ["Se", 0.508, 0.6768, 0.0032], ["Se", 0.5088, 0.6762, 0.1414], ["W", 0.6754, 0.1763, 0.0722], ["Se", 0.3426, 0.8433, 0.0047], ["Se", 0.3418, 0.8431, 0.1419], ["W", 0.8427, 0.51, 0.072], ["Se", 0.508, 0.1754, 0.0034], ["Se", 0.5088, 0.1774, 0.1409], ["W", 0.0075, 0.8431, 0.0727], ["Se", 0.6756, 0.5101, 0.003], ["Se", 0.6764, 0.5114, 0.1392], ["W", 0.0072, 0.3419, 0.0724], ["Se", 0.6744, 0.009, 0.0033], ["Se", 0.6754, 0.0102, 0.1414], ["O", 0.7261, 0.8566, 0.8103], ["O", 0.6147, 0.1455, 0.5972], ["O", 0.4285, 0.9467, 0.6737], ["O", 0.8424, 0.5022, 0.3949], ["O", 0.3725, 0.5047, 0.4622], ["O", 0.7716, 0.2023, 0.5191], ["O", 0.4446, 0.7729, 0.593], ["Ti", 0.2804, 0.9116, 0.7303], ["Ti", 0.325, 0.2025, 0.7078], ["O", 0.9148, 0.1381, 0.7527], ["O", 0.9692, 0.5352, 0.84], ["O", 0.6482, 0.5029, 0.3628], ["O", 0.9305, 0.5471, 0.6861], ["O", 0.4632, 0.2373, 0.3729], ["Ti", 0.1912, 0.9839, 0.828], ["O", 0.0249, 0.5183, 0.5051], ["Ti", 0.3139, 0.8168, 0.8463], ["Ti", 0.5642, 0.8576, 0.7994], ["O", 0.1527, 0.658, 0.2915], ["O", 0.6946, 0.4377, 0.8009], ["O", 0.8401, 0.6194, 0.2695], ["Ti", 0.0426, 0.9907, 0.6578], ["O", 0.0419, 0.7972, 0.5315], ["O", 0.3154, 0.72, 0.4913], ["Ti", 0.303, 0.6203, 0.7347], ["O", 0.6582, 0.8288, 0.6698], ["O", 0.7055, 0.6678, 0.6009], ["O", 0.9153, 0.0476, 0.6422], ["O", 0.0786, 0.7001, 0.4398], ["Ti", 0.7226, 0.1484, 0.4426], ["Ti", 0.3845, 0.6088, 0.5198], ["Ti", 0.792, 0.1989, 0.7696], ["O", 0.1491, 0.1725, 0.7073], ["Ti", 0.6131, 0.7809, 0.5981], ["Ti", 0.5335, 0.7096, 0.3569], ["Ti", 0.6416, 0.3306, 0.3929], ["O", 0.7577, 0.1246, 0.667], ["O", 0.6276, 0.6898, 0.2972], ["O", 0.1908, 0.0002, 0.3716], ["Ti", 0.8544, 0.7213, 0.5458], ["O", 0.8621, 0.6929, 0.7472], ["Ti", 0.9687, 0.3273, 0.5122], ["Ti", 0.7044, 0.8488, 0.4643], ["O", 0.4586, 0.5558, 0.5847], ["O", 0.5424, 0.0415, 0.4687], ["O", 0.2045, 0.4351, 0.7592], ["Ti", 0.8438, 0.6411, 0.6691], ["Ti", 0.5491, 0.4703, 0.6153], ["O", 0.2513, 0.2933, 0.559], ["Ti", 0.0756, 0.4677, 0.8136], ["O", 0.9039, 0.3228, 0.4402], ["O", 0.5722, 0.7426, 0.5138], ["O", 0.2142, 0.996, 0.6824], ["O", 0.4544, 0.787, 0.3066], ["O", 0.8615, 0.5739, 0.5925], ["O", 0.26, 0.9064, 0.4775], ["Ti", 0.1146, 0.899, 0.4305], ["Ti", 0.0742, 0.2861, 0.7209], ["O", 0.9185, 0.926, 0.7261], ["O", 0.4861, 0.2104, 0.6804], ["O", 0.8365, 0.8539, 0.5107], ["O", 0.8523, 0.7104, 0.8511], ["O", 0.9542, 0.8101, 0.6392], ["O", 0.2769, 0.8808, 0.5795], ["O", 0.7781, 0.2117, 0.8439], ["Ti", 0.31, 0.7736, 0.6293], ["O", 0.2859, 0.9496, 0.8797], ["Ti", 0.5732, 0.2232, 0.5351], ["O", 0.9643, 0.1722, 0.5493], ["O", 0.5897, 0.3736, 0.5705], ["O", 0.6386, 0.3065, 0.4659], ["Ti", 0.1496, 0.7179, 0.5163], ["O", 0.9134, 0.3449, 0.5911], ["Ti", 0.4087, 0.875, 0.4436], ["O", 0.0836, 0.3734, 0.8724], ["Ti", 0.7997, 0.1284, 0.5911], ["O", 0.4745, 0.7065, 0.7588], ["O", 0.6797, 0.7227, 0.4092], ["O", 0.3091, 0.083, 0.7741], ["O", 0.1661, 0.6841, 0.905], ["Ti", 0.1152, 0.1728, 0.5221], ["O", 0.9397, 0.8017, 0.4037], ["O", 0.2997, 0.1841, 0.2739], ["Ti", 0.296, 0.1756, 0.3484], ["O", 0.1387, 0.0429, 0.4796], ["O", 0.5448, 0.4083, 0.2519], ["O", 0.2364, 0.2873, 0.3753], ["Ti", 0.5994, 0.3627, 0.7374], ["O", 0.7045, 0.9559, 0.5718], ["Ti", 0.9694, 0.512, 0.6164], ["O", 0.4363, 0.333, 0.7572], ["Ti", 0.7974, 0.9829, 0.7023], ["O", 0.4701, 0.8255, 0.8671], ["O", 0.1387, 0.6458, 0.5949], ["O", 0.3818, 0.3617, 0.6524], ["O", 0.1495, 0.8302, 0.79], ["Ti", 0.2343, 0.419, 0.4132], ["Ti", 0.5801, 0.1131, 0.6709], ["Ti", 0.2666, 0.4254, 0.6137], ["O", 0.6903, 0.2087, 0.3747], ["O", 0.11, 0.3052, 0.4701], ["O", 0.5312, 0.8235, 0.4148], ["Ti", 0.6692, 0.5596, 0.2912], ["O", 0.6764, 0.245, 0.7339], ["O", 0.656, 0.4973, 0.6822], ["O", 0.2261, 0.639, 0.8066], ["O", 0.7763, 0.025, 0.4388], ["Ti", 0.7935, 0.6405, 0.4151], ["O", 0.3675, 0.5679, 0.3575], ["O", 0.2223, 0.496, 0.5548], ["O", 0.3157, 0.8371, 0.3804], ["O", 0.3941, 0.1388, 0.5374], ["Ti", 0.8772, 0.8476, 0.7988], ["Ti", 0.8569, 0.5891, 0.8081], ["Ti", 0.2276, 0.9918, 0.5441], ["O", 0.1204, 0.0443, 0.5859], ["O", 0.9596, 0.3664, 0.7561], ["O", 0.7805, 0.6056, 0.4878], ["O", 0.3108, 0.5873, 0.6627], ["Ti", 0.9939, 0.5148, 0.4263], ["O", 0.2304, 0.7351, 0.7039], ["O", 0.1395, 0.5148, 0.3902], ["O", 0.0295, 0.9801, 0.8338], ["O", 0.4079, 0.9053, 0.783], ["Ti", 0.261, 0.6765, 0.34], ["O", 0.6616, 0.0092, 0.7538], ["O", 0.1011, 0.3453, 0.6523], ["H", 0.3775, 0.2663, 0.2596], ["H", 0.9288, 0.6331, 0.2781], ["H", 0.5772, 0.3647, 0.2271], ["H", 0.4842, 0.8819, 0.3096], ["H", 0.7355, 0.2608, 0.8574], ["H", 0.0007, 0.294, 0.8834], ["H", 0.0784, 0.6308, 0.8844], ["H", 0.1806, 0.6159, 0.9227]]}, "structure_after_r2scan": {"lattice_angstrom": [[11.424, 0.0, 0.0], [-5.712, 9.894, 0.0], [0.0, 0.0, 24.168]], "sites_fractional": [["W", 0.187, 0.7033, 0.0784], ["Se", 0.8542, 0.3697, 0.0085], ["Se", 0.8532, 0.3692, 0.1472], ["W", 0.3529, 0.0349, 0.0776], ["Se", 0.0198, 0.703, 0.0093], ["Se", 0.0203, 0.703, 0.1474], ["W", 0.1874, 0.2027, 0.0778], ["Se", 0.8541, 0.8699, 0.0081], ["Se", 0.8533, 0.8693, 0.147], ["W", 0.3552, 0.5359, 0.0781], ["Se", 0.0203, 0.2025, 0.0088], ["Se", 0.0204, 0.202, 0.1471], ["W", 0.5199, 0.869, 0.0779], ["Se", 0.1876, 0.5351, 0.0104], ["Se", 0.1873, 0.5357, 0.1472], ["W", 0.5203, 0.3695, 0.0776], ["Se", 0.1867, 0.0357, 0.0086], ["Se", 0.1866, 0.0355, 0.1469], ["W", 0.6873, 0.7042, 0.0772], ["Se", 0.354, 0.3692, 0.0085], ["Se", 0.3541, 0.369, 0.1471], ["W", 0.8537, 0.0357, 0.0777], ["Se", 0.5199, 0.7029, 0.0083], ["Se", 0.521, 0.7031, 0.1471], ["W", 0.6878, 0.2028, 0.0775], ["Se", 0.3536, 0.8689, 0.0089], ["Se", 0.3536, 0.8693, 0.1474], ["W", 0.8542, 0.5363, 0.0779], ["Se", 0.5202, 0.2022, 0.0085], ["Se", 0.5205, 0.2017, 0.146], ["W", 0.0198, 0.8693, 0.0779], ["Se", 0.6875, 0.5364, 0.0084], ["Se", 0.6878, 0.5386, 0.1458], ["W", 0.0194, 0.3682, 0.0782], ["Se", 0.6868, 0.0354, 0.0085], ["Se", 0.6871, 0.0359, 0.1468], ["O", 0.7267, 0.8567, 0.8034], ["O", 0.611, 0.1395, 0.5948], ["O", 0.4247, 0.9414, 0.6718], ["O", 0.839, 0.4947, 0.3926], ["O", 0.3684, 0.4944, 0.4616], ["O", 0.7642, 0.1918, 0.516], ["O", 0.4403, 0.7677, 0.5904], ["Ti", 0.2811, 0.91, 0.7291], ["Ti", 0.3221, 0.1982, 0.7053], ["O", 0.9096, 0.1334, 0.75], ["O", 0.9675, 0.5351, 0.8404], ["O", 0.6443, 0.497, 0.3619], ["O", 0.9344, 0.539, 0.6841], ["O", 0.4572, 0.231, 0.3723], ["Ti", 0.1941, 0.9849, 0.827], ["O", 0.0202, 0.5085, 0.5027], ["Ti", 0.3131, 0.8174, 0.8462], ["Ti", 0.5595, 0.8538, 0.7974], ["O", 0.1424, 0.6447, 0.2917], ["O", 0.6894, 0.4301, 0.7988], ["O", 0.8478, 0.6157, 0.276], ["Ti", 0.038, 0.9832, 0.656], ["O", 0.0373, 0.7891, 0.5298], ["O", 0.309, 0.7107, 0.4895], ["Ti", 0.2978, 0.6173, 0.7347], ["O", 0.6539, 0.822, 0.6679], ["O", 0.6993, 0.6614, 0.5966], ["O", 0.9119, 0.0412, 0.6408], ["O", 0.0726, 0.691, 0.4384], ["Ti", 0.7161, 0.1398, 0.4391], ["Ti", 0.3805, 0.6014, 0.5182], ["Ti", 0.7867, 0.1933, 0.7696], ["O", 0.1467, 0.1709, 0.705], ["Ti", 0.6072, 0.7739, 0.5962], ["Ti", 0.5296, 0.6958, 0.3532], ["Ti", 0.6374, 0.3244, 0.39], ["O", 0.7514, 0.1136, 0.664], ["O", 0.62, 0.6725, 0.2941], ["O", 0.1877, 0.99, 0.3685], ["Ti", 0.8493, 0.7139, 0.5431], ["O", 0.8682, 0.6866, 0.7472], ["Ti", 0.9614, 0.3169, 0.5093], ["Ti", 0.6976, 0.8403, 0.4614], ["O", 0.4527, 0.5501, 0.5839], ["O", 0.5365, 0.033, 0.4646], ["O", 0.2013, 0.4329, 0.7581], ["Ti", 0.8473, 0.633, 0.6687], ["Ti", 0.5483, 0.4672, 0.6133], ["O", 0.243, 0.2843, 0.5603], ["Ti", 0.0732, 0.466, 0.8146], ["O", 0.8986, 0.3135, 0.4372], ["O", 0.5676, 0.7329, 0.5117], ["O", 0.2101, 0.9923, 0.6812], ["O", 0.447, 0.7712, 0.3038], ["O", 0.8582, 0.566, 0.592], ["O", 0.2544, 0.8971, 0.4756], ["Ti", 0.111, 0.892, 0.428], ["Ti", 0.0704, 0.2823, 0.7203], ["O", 0.9177, 0.9201, 0.7236], ["O", 0.4821, 0.2038, 0.6785], ["O", 0.8318, 0.8451, 0.5073], ["O", 0.8403, 0.7043, 0.8502], ["O", 0.9505, 0.8015, 0.638], ["O", 0.2715, 0.8722, 0.578], ["O", 0.7669, 0.1954, 0.8437], ["Ti", 0.3042, 0.7638, 0.6286], ["O", 0.2937, 0.9551, 0.8779], ["Ti", 0.5704, 0.2171, 0.5325], ["O", 0.9576, 0.1615, 0.5464], ["O", 0.584, 0.3665, 0.5686], ["O", 0.6358, 0.2994, 0.4632], ["Ti", 0.1443, 0.7093, 0.5141], ["O", 0.9072, 0.3343, 0.5876], ["Ti", 0.4043, 0.8642, 0.4409], ["O", 0.0833, 0.3735, 0.8732], ["Ti", 0.7946, 0.1195, 0.5886], ["O", 0.4703, 0.7003, 0.7578], ["O", 0.6755, 0.7149, 0.4066], ["O", 0.3108, 0.0805, 0.7719], ["O", 0.1671, 0.6891, 0.905], ["Ti", 0.1106, 0.1643, 0.5209], ["O", 0.9362, 0.795, 0.4013], ["O", 0.298, 0.1837, 0.273], ["Ti", 0.2906, 0.1671, 0.3469], ["O", 0.1355, 0.036, 0.4772], ["O", 0.558, 0.3849, 0.2559], ["O", 0.2271, 0.2747, 0.3753], ["Ti", 0.5964, 0.3565, 0.7352], ["O", 0.7004, 0.9475, 0.5682], ["Ti", 0.9664, 0.5021, 0.6139], ["O", 0.4333, 0.3282, 0.7549], ["Ti", 0.7928, 0.9746, 0.7018], ["O", 0.4701, 0.8236, 0.865], ["O", 0.1338, 0.638, 0.5922], ["O", 0.3817, 0.3604, 0.6513], ["O", 0.1539, 0.8298, 0.791], ["Ti", 0.2311, 0.4105, 0.4121], ["Ti", 0.578, 0.107, 0.6686], ["Ti", 0.2628, 0.4208, 0.6129], ["O", 0.685, 0.2024, 0.3714], ["O", 0.106, 0.2988, 0.4696], ["O", 0.524, 0.8105, 0.4127], ["Ti", 0.6723, 0.5484, 0.2891], ["O", 0.6777, 0.2422, 0.7297], ["O", 0.6574, 0.4924, 0.68], ["O", 0.2243, 0.6377, 0.8059], ["O", 0.7691, 0.0159, 0.4354], ["Ti", 0.7913, 0.6331, 0.4128], ["O", 0.3636, 0.5544, 0.3558], ["O", 0.2182, 0.4891, 0.5537], ["O", 0.3077, 0.8233, 0.3785], ["O", 0.3912, 0.131, 0.5338], ["Ti", 0.8759, 0.8421, 0.797], ["Ti", 0.8498, 0.5823, 0.8095], ["Ti", 0.2241, 0.9828, 0.5422], ["O", 0.1144, 0.0343, 0.5833], ["O", 0.9554, 0.3611, 0.7585], ["O", 0.7783, 0.5955, 0.4858], ["O", 0.3044, 0.5873, 0.661], ["Ti", 0.9897, 0.5061, 0.4243], ["O", 0.2252, 0.7318, 0.7033], ["O", 0.1377, 0.5071, 0.3895], ["O", 0.0281, 0.9735, 0.8312], ["O", 0.4076, 0.9014, 0.7808], ["Ti", 0.2566, 0.6644, 0.3379], ["O", 0.6569, 0.0056, 0.7509], ["O", 0.0958, 0.3452, 0.6521], ["H", 0.3836, 0.2595, 0.2596], ["H", 0.9377, 0.6279, 0.2804], ["H", 0.5865, 0.3342, 0.2329], ["H", 0.4798, 0.8665, 0.2998], ["H", 0.7199, 0.2337, 0.863], ["H", 0.0071, 0.2946, 0.8891], ["H", 0.0776, 0.6318, 0.8869], ["H", 0.1835, 0.627, 0.9269]]}, "definitions": "The barrier for holes is the channel's valence edge less the insulator's, and that for electrons is the insulator's conduction edge less the channel's. By our own rule, the glass's valence edge passes over one filled level for every 20 anions, which in oxides usually puts it 0.2 to 0.7 eV under the highest, and with nitrogen can put it further. Its conduction edge passes over up to as many empty levels that are spread over fewer than ten atoms.", "run_times": ["r²SCAN and HSE06 on the channel in our DFT code, 2 runs (3 to 12 atoms): 24 to 45 s each on 16 vCPUs (AMD EPYC, Intel Xeon).", "melt, quench and vibrations of the glass with PET-MAD, 6 runs (105 atoms): 1,273 to 3,228 s each on 4 vCPUs (AMD EPYC, Intel Xeon).", "r²SCAN relaxation of the glass in our DFT code, 6 runs (105 atoms): 143 to 1,404 s each on 16 vCPUs (AMD EPYC, Intel Xeon).", "levels of the glass in our DFT code, once with HSE06 and twice with dielectric-dependent PBE0, 6 runs (105 atoms): 282 to 732 s each on 16 vCPUs (AMD EPYC).", "melt and quench of the film with PET-MAD, 16 runs (135 atoms): 877 to 2,241 s each on 4 vCPUs (AMD EPYC, Intel Xeon).", "relaxation of the sheet on the film with PET-MAD and D3, 16 runs (171 atoms): 391 to 597 s each on 4 vCPUs (AMD EPYC, Intel Xeon).", "r²SCAN+rVV10 relaxation of the stack in our DFT code, 16 runs (171 atoms): 78 to 307 s each on 16 vCPUs (AMD EPYC, Intel Xeon)."]}